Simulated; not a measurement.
{"formula": "SrCu2GaF8", "space_group": "P-1", "property": "magnetic ground state among collinear orders", "method": {"name": "r²SCAN", "program": "dft", "known_error": "On oxides and halides that come out as metals without a U in our tests, it told rightly whether a magnet has a net moment or is an antiferromagnet in 25 of 44, and gave moments to 32 of 38 that have no magnetic order. Its competing phases and elements may have used any of our builds. Put on one zero, their energies agreed within 0.13 meV per atom in nine of ten, but about one magnetic run in fifty ended in another state."}, "notes": ["The moments are spins alone, and a site's is that within a sphere whose radius is about 0.4 of its atom's shortest bond.", "Without a U, r²SCAN can turn an insulating oxide or halide with moments into a metal.", "r²SCAN can give a metal moments that are too large, or that the real one lacks, and can choose the wrong order."], "caution": "Some of these results are doubtful; see the notes after them.", "structure": {"cell": {"a": 4.591, "b": 5.017, "c": 7.035, "alpha": 81.5, "beta": 87.57, "gamma": 86.9}, "sites": [["Sr", "1a", 0, 0, 0], ["Cu", "2i", 0.473, 0.484, 0.2656], ["Ga", "1b", 0, 0, 0.5], ["F", "2i", 0.162, 0.7767, 0.7188], ["F", "2i", 0.1727, 0.7905, 0.3173], ["F", "2i", 0.31, 0.2363, 0.4773], ["F", "2i", 0.4098, 0.2767, 0.9599]], "relaxed_in": "r²SCAN", "starting_structure": "a calculated one from the Alexandria database"}, "values": {"magnetic_order": "ferromagnetic", "kind_of_order_is_decided_in_this_method": false, "net_moment_μB_per_formula_unit": 1.0, "magnetisation_T": 0.073, "site_moments_μB": {"Cu": 0.43}, "spin_polarisation_at_fermi_level_percent": -100, "whole_band_gap_of_the_insulating_spin_eV": 2.96, "list_of_orders": [{"order": "parallel spins", "energy_meV_per_magnetic_atom": 0}, {"order": "spins opposed in all of the Cu–Cu pairs at 3.35 Å, none at 3.71 Å, all at 4.59 Å and all at 5.02 Å", "energy_meV_per_magnetic_atom": 1.1}, {"order": "spins opposed in none of the Cu–Cu pairs at 3.35 Å, all at 3.71 Å, none at 4.59 Å and none at 5.02 Å", "energy_meV_per_magnetic_atom": 5.7}, {"order": "spins opposed in all of the Cu–Cu pairs at 3.35 Å, all at 3.71 Å, all at 4.59 Å and all at 5.02 Å", "energy_meV_per_magnetic_atom": 6.2}]}, "ground_state": {"method": "r²SCAN", "program": "dft", "energy_above_hull_meV_per_atom": 103}, "notes_on_the_results": {"notes": ["By their coarse meshes of k-points, the list's energies can be several meV off.", "The polarisation is averaged over about 0.1 eV, and is negative since it favours the minority spin.", "The magnetic order is undecided, since the lowest states are too close to rank with confidence. One of them has opposed spins and no net moment, and the values are for another.", "This is the lowest state found from 18 collinear starts. The list's distances and energies, per Cu, are from rougher runs with fewer k-points, on the structure relaxed from parallel spins. With the full k-points, and relaxed only where that promised a gain, the best other state lies 1.0 meV per Cu higher. The list leaves out further states, from +7.3 up.", "The ground state's Fermi level lies about 0.2 eV above a gap of about 1.0 eV, with 1 electron between them for every 12 atoms, and about 0.2 eV below a gap of about 1.4 eV, with 1 hole between them for every 12 atoms. It is a half-metal, with its gap in the majority spin."]}}